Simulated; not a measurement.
{"material": "amorphous Ge₄₁Sb₂₇S₃₂", "family": "selector and phase-change alloys", "design": {"base": "Ge", "second": "S", "second_percent": 32, "third": "Sb", "third_percent": 27, "fourth": null, "fourth_percent": 0}, "nominal_atomic_percent": {"Ge": 41.0, "S": 32.0, "Sb": 27.0}, "method": "A learned potential (a NEP) cooled 6 melts of about 100 atoms (starting temperature 1200 K) at 0.7 K/ps, under 0.3 GPa, and another, PET-MAD, annealed them. r²SCAN+rVV10 then relaxed each glass's atoms and volume at 0 K. The melts were cooled under a load, which was chosen to bring six trial glasses near their measured densities. So fast a quench leaves more disorder than a real glass has, and the composition may really crystallise or unmix. The cells were relaxed in r²SCAN+rVV10 at one k-point, without spin, first by VASP and then more tightly by our DFT code, which moved a cell's atoms by up to 0.49 Å. The density, the neighbours, the spectrum and HSE06's levels are our DFT code's, of the cells as it left them. The moduli, the formation energy and any dielectric constant are VASP's, of the cells as VASP had left them. A cell counts as relaxed if no force is over 0.15 eV/Å. A learned potential proposes how the ions follow a strain or a field, and directions in which it slides are pinned. That can leave one cell's modulus a fifth too high. The moduli are Voigt's averages, an upper bound. Neighbours are counted within 0.4 Å of the sum of their covalent radii but not across four-membered rings, and their means are over the atoms. The mean bond length averages each kind of bond's median. The formation energy is from the elements' crystals and molecules, whose runs had their own cutoff and k-meshes, with no correction. The electrons' responses are plain r²SCAN's. The spectrum is our DFT code's, of independent electrons on a 2×2×2 mesh, with the empty bands raised by HSE06's shift. Tauc's line is fitted where α is 100,000 to 400,000 per cm. The index is at 1550 nm, from that spectrum alone. The index leaves out the defects' absorption, below the Tauc gap or under 0.25 eV in r²SCAN. A nearly gapless cell's index can be a fifth from the others'. In plain r²SCAN the mean gap of the cells is 0.38 eV at Γ, but 0.04 eV on the spectrum's mesh, so a gap at Γ can overstate a cell's band gap.", "check_against_measurements": {"summary": "Against measurements on chalcogenide films and glasses, this method's mean error, and its root-mean-square error in a change, were: density 3% low and 4% (32 cases, and 1 with no value); Young's modulus 14% low and 20% (32 cases); index 7% high and 11% (18 cases); dielectric constant κ 4% high and 24% (8 cases, and 2 with no value); Tauc gap 22% low and 29% (27 cases). Over amorphous materials of all sorts, they were 1% high and 2% for 50 bond lengths, and 1% high and 13% for 53 coordination numbers. Between like materials the Tauc gap did no better than predicting no change. There were too few cases to judge dielectric constant κ. No formation energy or thermal conductivity was compared. The check didn't have our DFT code's relaxation, spectra and levels, so the errors with those are untested.", "properties": {"density": {"bar": "met", "least_change_taken_as_resolved": "10%"}, "Young's modulus": {"bar": "missed, with an error in a change of 20%, against a bar of 13% and 44% for predicting no change", "least_change_taken_as_resolved": "22%"}, "refractive index": {"bar": "missed, with an error in a change of 11%, against a bar of 3.5% and 22% for predicting no change", "least_change_taken_as_resolved": "13%"}, "mean bond length": {"bar": "missed, with an error in a change of 2.7% among films, against a bar of 2% and 22% for predicting no change", "least_change_taken_as_resolved": "4%"}, "mean coordination number": {"bar": "missed, with an error in a change of 13% (15% among films), against a bar of 10% and 69% for predicting no change", "least_change_taken_as_resolved": "17%"}}, "failed": {"Tauc gap, between like materials": "an error in a change of 29%, against a bar of 9% and 24% for predicting no change"}}, "density_g_per_cm3": {"mean": 4.683, "standard_error": 0.022, "cells": 6}, "youngs_modulus_gpa": null, "refractive_index": {"mean": 4.499, "standard_error": 0.077, "cells": 6}, "mean_coordination": {"mean": 3.167, "standard_error": 0.021, "cells": 6}, "mean_bond_length_angstrom": {"mean": 2.524, "standard_error": 0.003, "cells": 6}, "formation_energy_ev_per_atom": {"mean": -0.033, "standard_error": 0.003, "cells": 6}, "reuss_lower_bound_on_youngs_modulus_gpa": null, "neighbours": {"Ge": {"Ge": {"number": 1.382, "median_distance_angstrom": 2.502}, "S": {"number": 1.472, "median_distance_angstrom": 2.291}, "Sb": {"number": 0.976, "median_distance_angstrom": 2.708}}, "S": {"Ge": {"number": 1.885, "median_distance_angstrom": 2.291}, "Sb": {"number": 0.333, "median_distance_angstrom": 2.508}}, "Sb": {"Ge": {"number": 1.481, "median_distance_angstrom": 2.708}, "S": {"number": 0.395, "median_distance_angstrom": 2.508}, "Sb": {"number": 1.407, "median_distance_angstrom": 2.914}}}, "each_cells_hse06_gap_between_levels_at_gamma_ev": [0.646, 0.535, 0.43, 0.559, 0.532, 0.492], "hse06_shift_of_the_spectrum_ev": 0.239, "each_cells_refractive_index": [4.388, 4.468, 4.671, 4.769, 4.52, 4.213], "notes_on_the_results": {"why_null": "Values of youngs_modulus_gpa and reuss_lower_bound_on_youngs_modulus_gpa that aren't known to be sound are left out.", "remarks": ["Cell 1 gave no response to a field. As VASP had left it, its ε∞ was very uneven or far too large, as a level in the gap can make it, and is left out.", "Cell 2 gave no response to a field. As VASP had left it, its gap in r²SCAN is under 0.25 eV, which is too narrow for a finite field.", "Cell 3 gave no response to a field. As VASP had left it, its gap in r²SCAN is under 0.25 eV, which is too narrow for a finite field.", "Cell 4 gave no response to a field. As VASP had left it, its gap in r²SCAN is under 0.25 eV, which is too narrow for a finite field.", "HSE06's highest filled and lowest empty levels at Γ may be a defect's.", "HSE06's shift is how much further apart it puts the six levels on each side of the gap, on average, than r²SCAN does.", "No Tauc gap is given, since the fitted line ends below the cells' lowest transitions.", "The cells that have a spectrum have a mean density of 4.683 g/cm³.", "These cells' mean spectrum absorbs at the index's wavelength (α is about 100,000 cm⁻¹), so that figure is the real part."]}, "run_times": ["melt and quench on a learned NEP in LAMMPS, and an anneal on PET-MAD-S 1.6, 6 runs (97 to 103 atoms): 937 to 1,317 s each on 4 vCPUs (AMD EPYC, Intel Xeon).", "r²SCAN+rVV10 relaxation in our DFT code, 6 runs (97 to 103 atoms): 50 to 268 s each on 8 vCPUs (AMD EPYC).", "r²SCAN optical spectrum and HSE06 levels in our DFT code, 6 runs (97 to 103 atoms): 92 to 467 s each on 16 vCPUs (AMD EPYC, Intel Xeon)."]}